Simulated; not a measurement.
{"formula": "PbF2", "space_group": "Pnma", "property": "elastic stiffness", "method": {"name": "r²SCAN, from the stresses under strains of about 1% with the atoms relaxed, at 0 K", "program": "dft", "known_error": "In our tests of r²SCAN on semiconductors and insulators without moments, the bulk modulus was typically 6% from the measured one (167 crystals), and the shear modulus 4%, mostly too high (57)."}, "notes": ["The constants are the independent ones, in Voigt's notation, with x along a and y in the plane of a and b.", "The first three moduli are a polycrystal's, as Hill's means of Reuss's and Voigt's bounds, and they give the sound speeds and the Debye temperature. The hydrostatic bulk modulus is a single crystal's, in the limit of zero pressure. The minimum conductivity is Cahill's estimate of what vibrations alone would carry in the same solid fully disordered, at high temperature, and isn't the crystal's.", "An elastically stable crystal can still have unstable vibrations.", "The values leave out spin–orbit coupling.", "The remaining notes are on the crystal's structure and ground state.", "Without spin–orbit coupling, the gap in r²SCAN of a halide of Tl or Pb is typically about 10% too narrow.", "With spin–orbit coupling a gap in r²SCAN is usually too narrow, so it needn't be nearer the real one than the gap without."], "caution": "Some of these results are doubtful; see the notes after them.", "values": {"bulk_modulus_GPa": 51.8, "shear_modulus_GPa": 17.1, "young_modulus_GPa": 46.1, "poisson_ratio": 0.35, "elastically_stable": true, "elastic_constants_GPa": {"C11": 79.0, "C12": 39.5, "C13": 31.8, "C22": 91.1, "C23": 38.1, "C33": 79.9, "C44": 5.7, "C55": 17.1, "C66": 30.5}, "density_g_per_cm3": 8.5, "hydrostatic_bulk_modulus_GPa": 51.5, "bulk_modulus_bounds_GPa": [51.5, 52.1], "shear_modulus_bounds_GPa": [14.1, 20.0], "universal_anisotropy_index": 2.1, "bulk_over_shear_modulus": 3.04, "young_moduli_along_x_y_z_GPa": [58.2, 64.0, 60.2], "linear_compressibilities_along_x_y_z_per_TPa": [7.34, 4.72, 7.34], "longitudinal_sound_speed_km_per_s": 2.96, "transverse_sound_speed_km_per_s": 1.42, "mean_sound_speed_km_per_s": 1.59, "debye_temperature_K": 188, "minimum_lattice_thermal_conductivity_W_per_m_K": 0.51}, "measured": ["The measured bulk modulus is 47 GPa, by x-ray diffraction under pressure, on a powder (Ehm et al., arXiv:cond-mat/0209082, 2002).", "A bulk modulus that is fitted to volumes under pressure depends on how fast the fit lets it rise with pressure, and can be off by several per cent. At room temperature it also tends to lie below its value at 0 K.", "Measured on PbF2 (fluorite, Fm-3m): Debye temperature 218.8 K (298 K, from elastic constants, from room-temperature elastic constants, Hill average, resonance).", "Measured on PbF2 (cubic, Fm-3m): Debye temperature 225 K (single crystal).", "Measured on PbF2 (fluorite, Fm-3m): Debye temperature 230 K (low-temperature limit).", "Measured on PbF2 (β, Fm-3m): Poisson's ratio 0.33.", "Measured on PbF2 (fluorite, Fm-3m): Poisson's ratio 0.333 (300 K, Hill average of single-crystal elastic constants, ultrasonic pulse).", "Measured on PbF2 (phase not stated): Poisson's ratio 0.335.", "Measured on PbF2 (β, Fm-3m): Young's modulus 60.6 GPa.", "Measured on PbF2 (phase not stated): Young's modulus 59.8 GPa.", "Measured: bulk modulus 72 GPa (cotunnite (alpha), powder, 300 K, x-ray diffraction in diamond anvil cell).", "Measured: bulk modulus 47 GPa (cotunnite type, orthorhombic, high-pressure synchrotron powder XRD).", "Measured: density 8.37 g/cm³ (α, PbCl2 type, X-ray).", "Measured: density 8.44 g/cm³ (orthorhombic, 298 K).", "Measured on PbF2 (fluorite, Fm-3m): longitudinal speed of sound 3.431 km/s (single crystal, 300 K, Hill average of single-crystal constants, ultrasonic pulse).", "Measured on PbF2 (Fm-3m): mean speed of sound 1.94 km/s (Debye-model mean phonon velocity).", "Measured on PbF2 (β, Fm-3m): shear modulus 22.7 GPa.", "Measured on PbF2 (fluorite, Fm-3m): shear modulus 22.97 GPa (300 K, Hill average of single-crystal elastic constants, ultrasonic pulse).", "Measured on PbF2 (fluorite, Fm-3m): transverse speed of sound 1.7 km/s (single crystal, 298 K, Hill average of single-crystal constants, resonance).", "Measured on PbF2 (fluorite, Fm-3m): transverse speed of sound 1.7 km/s (298 K, Hill average of single-crystal elastic constants, resonance).", "Measured on PbF2 (fluorite, Fm-3m): transverse speed of sound 1.717 km/s (single crystal, 300 K, Hill average of single-crystal constants, ultrasonic pulse)."], "structure": {"cell": {"a": 6.419, "b": 3.884, "c": 7.683}, "sites": [["Pb", "4c", 0.2445, 0.25, 0.1043], ["F", "4c", 0.0271, 0.25, 0.8482], ["F", "4c", 0.1406, 0.25, 0.4362]], "relaxed_in": "r²SCAN", "starting_structure": "a measured one from the Crystallography Open Database"}, "ground_state": {"method": "r²SCAN", "program": "dft", "energy_above_hull_meV_per_atom": 0, "magnetic_order": "none"}, "notes_on_the_results": {"notes": ["The crystal is so anisotropic that its polycrystal's shear modulus, and what follows from that, is only a rough guide."]}, "run_times": {"this_property": ["r²SCAN relaxation in a fixed cell for the elastic constants, 7 runs (12 atoms, 108 k-points): from 3 s (1 step) to 12 s (5 steps) on 16 vCPUs (AMD EPYC), summing to 62 s."]}}